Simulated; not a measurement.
{"formula": "RbCrI3", "space_group": "C2/c", "property": "band gap and magnetic moments under pressure", "method": {"name": "r²SCAN+U+rVV10 (U = 1 eV on Cr), from cells of slightly less and more volume with the shape and atoms relaxed, at 0 K", "program": "dft", "known_error": "In our tests of r²SCAN on nine mostly stiff crystals without moments, the gap's dE/d ln V was on average 1.0 eV from the measured one and its dE/dP 7 meV per GPa, though a soft crystal's error per GPa can be many times that, and those tests say nothing of a magnet's slopes."}, "notes": ["The slopes leave out spin–orbit coupling, which can change them.", "The remaining notes are on the crystal's structure and ground state.", "A real form can lie above another if it is made at high pressure or temperature. DFT can also misrank two forms, as r²SCAN puts rutile above anatase, and hcp Co above bcc.", "In our tests on five chlorides and bromides, the gap in r²SCAN with a U was up to 1.5 eV too narrow.", "r²SCAN+U+rVV10 can choose the wrong magnetic order, or give one to a crystal that really has none."], "caution": "Some of these results are doubtful; see the notes after them.", "structure": {"cell": {"a": 13.615, "b": 7.961, "c": 14.181, "beta": 96.84}, "sites": [["Rb", "8f", 0.1607, 0.4783, 0.3681], ["Cr", "4a", 0, 0, 0], ["Cr", "4e", 0, 0.9689, 0.25], ["I", "8f", 0.0832, 0.2173, 0.1439], ["I", "8f", 0.088, 0.2726, 0.6474], ["I", "8f", 0.1713, 0.0138, 0.9144]], "relaxed_in": "r²SCAN+U+rVV10 (U = 1 eV on Cr)", "starting_structure": "a measured one from the Crystallography Open Database"}, "values": {"gap_slope_with_pressure_meV_per_GPa": -145, "gap_slope_with_log_volume_eV": 2.2, "least_direct_gap_slope_with_log_volume_eV": 1.71, "log_moment_slope_with_log_volume": 0.11, "hydrostatic_bulk_modulus_GPa": 15.2}, "ground_state": {"method": "r²SCAN+U+rVV10", "program": "dft", "energy_above_hull_meV_per_atom": 16, "band_gap_eV": 1.04, "band_gap_with_spin_orbit_eV": 0.99, "magnetic_order": "ferrimagnetic"}, "notes_on_the_results": {"notes": ["With 2% less and more volume (steps of 0.02 in ln V), and the shape and atoms relaxed, in the same magnetic order, the pressure changes by +0.32 and −0.28 GPa, which is a bulk modulus of 15.2 GPa. Each 1% of volume changes a by 0.32%, b by 0.33% and c by 0.36%, and the angles too.", "The r²SCAN+U+rVV10 gap changes by −44 meV when squeezed and by +44 meV when stretched, so dE/d ln V is 2.20 eV and dE/dP is −144.8 meV per GPa.", "The least direct gap changes by −33 meV when squeezed and by +35 meV when stretched, so its dE/d ln V is 1.71 eV and its dE/dP is −112.2 meV per GPa.", "The integral of the spin density's size, which is 0.88 μB per atom, changes by −0.21% when squeezed and by +0.21% when stretched, so d ln m/d ln V is 0.11.", "Its elastic constants didn't settle whether the structure is mechanically stable, and these results are for it with its symmetry kept.", "The remaining notes are on the crystal's structure and ground state.", "The crystal's relaxation began in space group C2 with 20 atoms in the primitive cell, and ended within 0.03 Å of the higher symmetry of space group C2/c.", "The crystal lies 16 meV per atom above another structure of this formula, one from our own calculations in space group P2_1/c.", "Its opposed Cr moments are equal, as in an antiferromagnet, and it counts as ferrimagnetic only because no symmetry relates their sites."]}, "run_times": {"this_property": ["r²SCAN+U+rVV10 relaxation in a fixed cell, 9 runs (20 atoms, 48 k-points, spin-polarised): from 83 s (1 step) to 8.1 min (5 steps) on 16 vCPUs (Intel Xeon), summing to 28 min.", "r²SCAN+U+rVV10 single point with band energies, 3 runs (20 atoms, 48 k-points, bands at 26 k-points, spin-polarised): 1.7 to 1.9 min each on 16 vCPUs (Intel Xeon), summing to 5.3 min.", "Together these used 8.9 vCPU-hours."]}}